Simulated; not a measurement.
{"formula": "TiIrSn", "space_group": "Pnma", "property": "optical response and colour of a metal", "method": {"name": "r²SCAN", "program": "dft", "known_error": "In our tests on 21 metals, its reflectance near 633 nm missed the measured one by 4 percentage points in the median, but by 19 to 28 in copper, TiN and AuAl₂, and in an earlier test by 38 in VN."}, "notes": ["The spectrum is that of independent particles, without local fields or spin–orbit coupling. The free electrons' damping isn't calculated, but taken as 0.1 eV. The transitions between bands are smeared by 0.1 eV, and their lifetimes, which would smooth peaks and dips, are left out.", "A reflectance is a flat surface's at normal incidence, and the colour is that of its mirror reflection in daylight. They and ε are means over polarisations. The film is free-standing and has that mean ε, and the sunlight is AM1.5G. The sphere is far smaller than the wavelength, and a value for a range is a mean over photon energy.", "The lowest plasmon is taken as the first energy at which ε₁ rises through zero with an ε₂ under 2, or under 5 if that zero is sharp. The strongest peak of energy loss can lie far higher. Over 8 eV ε₁ often grazes zero, so the plasmon can be many eV wide, and another zero could have counted. Its energy hasn't been tested against measurement.", "The remaining notes are on the crystal's structure and ground state.", "The crystal lies 261 meV per atom above another structure of this formula, one built by analogy with a form of TiRhSn, in space group Cm."], "caution": "The crystal's structure or ground state is in some doubt; see the notes after the results.", "structure": {"cell": {"a": 6.614, "b": 4.13, "c": 7.867}, "sites": [["Ti", "4c", 0.0329, 0.25, 0.2417], ["Ir", "4c", 0.1182, 0.25, 0.5843], ["Sn", "4c", 0.2134, 0.25, 0.913]], "relaxed_in": "r²SCAN", "starting_structure": "a guess, made by putting other elements into a known structure and scaling its cell"}, "values": {"unscreened_plasma_energy_of_free_electrons_eV": 2.77, "least_unscreened_plasma_energy_over_polarisations_eV": 2.7, "polarisation_of_plasmon_and_onset": "none, as they are those of the mean ε", "lowest_plasmon_eV": 16.77, "interband_onset_eV": null, "reflectance_percent": {"450 nm": 51, "550 nm": 53, "633 nm": 54, "650 nm": 53}, "permittivity_at_633_nm": {"ε1": 10, "ε2": 26}, "interband_ε2": {"0.5 eV": 22, "0.75 eV": 26, "1 eV": 28, "1.25 eV": 26, "1.5 eV": 25, "2 eV": 26, "3 eV": 18, "5 eV": 10}, "colour_CIELAB": {"L*": 78, "a*": -1, "b*": 2, "C*": 2}, "sunlight_absorbed_by_an_opaque_piece_percent": 47, "daylight_through_a_10_nm_film_percent": 18, "width_of_hyperbolic_range_eV": 0.0, "absorption_of_a_small_sphere_in_water_um2_per_um3": {"400 to 700 nm": 11, "700 to 1350 nm": 3.9}, "mean_interband_ε2_from_800_to_2500_nm": 25}, "ground_state": {"method": "r²SCAN", "program": "dft", "energy_above_hull_meV_per_atom": 261, "magnetic_order": "none"}, "notes_on_the_results": {"notes": ["The free electrons' plasma energy is 2.77 eV (2.7 along a, 2.7 along b and 2.9 along c). The mean ε₁ first rises through zero at 0.49 eV, but with an ε₂ of 29 that is too damped to count as a plasmon. The lowest zero that is sharp, or has little loss, is the plasmon at 16.77 eV.", "Up to 8 eV, the mean ε₂ of the transitions between bands has a local peak of 28 at 1.0 eV. It is already over 1 at 0.3 eV, the lowest energy that is looked at, so no onset is given. A clear window, in which it stays under 1 just above the plasmon, is looked for only where the plasmon lies under 5 eV.", "At 633 nm, depending on the polarisation, it reflects 56% along a, 53% along b and 52% along c, a contrast of 3 points by the unrounded values.", "The absorption of a small sphere of it in water has no strong, clear peak between 0.5 and 5 eV, but rises to 51 μm² per μm³ by 5 eV. The sphere's plasmon needs ε₁ near −3.5 and a small ε₂.", "From 3.26 eV to 4.01 eV, ε₁ is negative for one polarisation and positive for another, and that is the widest of several such stretches. But to count as hyperbolic it has to be larger in size than ε₂ in both, and no such range is 0.05 eV wide. Within that stretch it comes nearest at 3.44 eV, where ε is −1.2 + 15i along a, −0.31 + 19i along b and 1.8 + 18i along c.", "The remaining notes are on the crystal's structure and ground state.", "The crystal's relaxation moved far from the starting structure.", "Started from a learned potential's guess instead, DFT relaxes the crystal into another form, with space group P6_3/mmc and 16.93 Å³ per atom, which is 74 meV per atom lower."]}, "run_times": {"this_property": ["r²SCAN single point with independent-particle optics (12 atoms, 280 k-points, 140-point k-mesh for the optics, 192 bands, k·p interpolation between the k-points): 3.4 min on 4 vCPUs (Intel Xeon)."]}}